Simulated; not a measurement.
{"formula": "NaOs2O2Cl6", "space_group": "Immm", "property": "relaxed structure and formation energy", "method": {"name": "r²SCAN+rVV10", "program": "our DFT code", "known_error": "On layered crystals in our tests, it missed measured formation enthalpies by 0.08 eV per atom and volumes by 1.9% on average. Its competing phases and elements may have used any of our builds. Put on one zero, their energies agreed within 0.13 meV per atom in nine of ten, but about one magnetic run in fifty ended in another state."}, "notes": ["A learned potential took the relaxation's first steps, and DFT finished it. No distortion of lower symmetry was looked for, except any that an order of spins or orbitals brings, so the crystal may be unstable against one.", "The values with spin–orbit coupling rest on a further run, with no atom moved. All the others leave it out. In our tests on six compounds, our DFT code and VASP differed by 0.01 eV per atom on average in the coupling's effect on the formation energy.", "The hull is built from a list of measured and predicted phases of these elements, in the same method. Most of those were relaxed by a learned potential and then loosely by DFT, which in a few left the potential's cell as it was.", "In our tests the cohesive energies of 22 transition metals missed by 0.4 eV per atom on average, and a compound carries its elements' errors in proportion.", "The states at the Fermi level are averaged over about 0.1 eV.", "A label such as Cl1 counts that element's sites, in the structure's order.", "The formation energy is relative to bcc Na, hcp Os, O₂ molecules and Cl₂ molecules.", "Our list of phases has no other structure of this formula, so none was compared."], "values": {"formation_energy_eV_per_atom": -1.098, "energy_above_hull_meV_per_atom": 0, "cohesive_energy_eV_per_atom": 4.0, "band_gap_eV": 0.0, "states_at_fermi_level_per_eV_per_atom": 0.27, "unenhanced_sommerfeld_coefficient_mJ_per_K2_per_mol_of_atoms": 0.63, "density_g_per_cm3": 4.91, "volume_Å3_per_atom": 19.92, "magnetic_order": "none", "formation_energy_with_spin_orbit_eV_per_atom": -1.108, "band_gap_with_spin_orbit_eV": 0.0, "states_at_fermi_level_with_spin_orbit_per_eV_per_atom": 0.33, "dimensions_of_bonding": 2, "is_polar": false, "nearest_neighbours_Å": {"Os–O": 1.82, "Os–Cl": 2.34, "Na–Cl": 2.97}, "neighbours": {"Na": "8 Cl at 2.97 Å [NaCl₈ cube]", "Os": "2 O at 1.82 Å (178° apart) and 4 Cl (2 at 2.34 and 2 at 2.42 Å) [OsO₂Cl₄ octahedron, angles 84 to 95°]", "O": "2 Os at 1.82 Å (178° apart)", "Cl1": "2 Os at 2.42 Å (96° apart)", "Cl2": "1 Os at 2.34 Å and 2 Na at 2.97 Å"}, "shortest_distances_of_other_pairs_Å": {"Os–Os": 3.6, "Na–Na": 3.65, "Na–Os": 3.88}, "lowest_mixture_of_other_formulas": [{"formula": "NaOsOCl4", "space_group": "C2/m", "share_of_atoms": 0.636, "formation_energy_eV_per_atom": -1.208, "structure_is_by_analogy": true}, {"formula": "OsOCl2", "space_group": "Immm", "share_of_atoms": 0.364, "formation_energy_eV_per_atom": -0.879, "structure_is_from": "the Materials Project"}], "energy_above_that_mixture_meV_per_atom": -9}, "structure": {"cell": {"a": 3.649, "b": 10.444, "c": 11.497}, "sites": [["Na", "2a", 0, 0, 0], ["Os", "4h", 0, 0.1723, 0.5], ["O", "4g", 0, 0.3307, 0], ["Cl", "4i", 0, 0, 0.3596], ["Cl", "8l", 0, 0.3355, 0.3612]], "relaxed_in": "r²SCAN+rVV10", "before_relaxation": {"source": "a guess, made by putting other elements into another crystal's structure, and relaxing or resizing it with learned potentials", "space_group": "Immm", "cell": {"a": 3.673, "b": 10.411, "c": 11.903}, "sites": [["Na", "2a", 0, 0, 0], ["Os", "4h", 0, 0.1731, 0.5], ["O", "4g", 0, 0.3299, 0], ["Cl", "4i", 0, 0, 0.3632], ["Cl", "8l", 0, 0.3351, 0.3643]]}}, "notes_on_the_results": {"notes": ["Through its 8 Cl, Na shares faces with 2 Na, and edges with 4 Os. Through its 2 O and 4 Cl, Os shares edges with 2 Na and 1 Os, and corners with 2 Os (Os–O–Os 178°).", "The strongest bonds, judged by their lengths, form layers, and the shortest contact between those is Cl–Cl at 3.57 Å.", "The relaxed crystal is itself among the listed phases, one built by analogy with a form of NaRe₂O₂Cl₆.", "Weak moments appear on a coarse mesh of k-points, but not on the finest."]}, "run_times": {"relaxation_and_ground_state": ["The learned potential PET-MAD, first guess at the structure, which DFT may not use (11 atoms): 18 s on 4 vCPUs (AMD EPYC).", "Our DFT code, r²SCAN+rVV10 single point, 7 runs (11 atoms): from 8 s (81 k-points, light settings) to 35 s (81 k-points, spin-polarised, light settings) on 4 vCPUs (Intel Xeon), summing to 2.0 min.", "Our DFT code, r²SCAN+rVV10 single point, 4 runs (22 atoms, 48 k-points, spin-polarised, light settings): 11 to 28 s each on 16 vCPUs (Intel Xeon), summing to 70 s.", "Our DFT code, r²SCAN+rVV10 relaxation, 4 runs (11 atoms): from 22 s (160 k-points, spin-polarised, 7 steps) to 41 s (576 k-points, spin-polarised, 4 steps) on 16 vCPUs (Intel Xeon), summing to 2.2 min.", "Our DFT code, r²SCAN+rVV10 single point with band energies (11 atoms, 192 k-points, bands at 204 k-points): 11 s on 16 vCPUs (Intel Xeon).", "Our DFT code, r²SCAN+rVV10 single point with density of states (11 atoms, 81 k-points, 648-point k-mesh for the density of states): 17 s on 16 vCPUs (Intel Xeon).", "Our DFT code, r²SCAN+rVV10+SOC single point with density of states (11 atoms, 81 k-points, 648-point k-mesh for the density of states): 23 s on 16 vCPUs (Intel Xeon).", "Together these used 76 vCPU-minutes."]}}